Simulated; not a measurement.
{"formula": "Mn3Rh4Sn", "space_group": "I4/mmm", "property": "magnetic moments under pressure", "method": {"name": "r²SCAN, from cells of slightly less and more volume with the shape and atoms relaxed, at 0 K", "program": "dft", "known_error": "In our tests of r²SCAN on three strongly magnetic metals, the net moment's fall with pressure was within 12% of the measured one in two of them, but three times too small in YFe₂, and in 29 crystals whose d ln m/d ln V was 1 or more, another meta-GGA found no magnetic order in half, and typically differed by a factor of two in the rest."}, "notes": ["r²SCAN can give V, Cr or Mn moments that are too large, or that the real metal lacks, and may then make it far too soft. In one test, on ten metals in which a third or more of the atoms were of those elements and had at least 1 μB, three bulk moduli were 24 to 43% below the measured ones, and the rest within 18%.", "The values leave out spin–orbit coupling.", "The remaining notes are on the crystal's structure and ground state.", "r²SCAN can give a metal moments that are too large, or that the real one lacks, and can choose the wrong order.", "r²SCAN's large moments on Mn made several metals' volumes over 5% too large in our tests."], "values": {"log_moment_slope_with_log_volume": 0.37, "hydrostatic_bulk_modulus_GPa": 177}, "structure": {"cell": {"a": 4.357, "c": 12.341}, "sites": [["Mn", "2a", 0, 0, 0], ["Mn", "4e", 0, 0, 0.2482], ["Rh", "8g", 0, 0.5, 0.1275], ["Sn", "2b", 0, 0, 0.5]], "relaxed_in": "r²SCAN", "starting_structure": "a calculated one from the Alexandria database"}, "ground_state": {"method": "r²SCAN", "program": "dft", "energy_above_hull_meV_per_atom": 0, "magnetic_order": "ferromagnetic"}, "notes_on_the_results": {"notes": ["With 2% less and more volume (steps of 0.02 in ln V), and the shape and atoms relaxed, in the same magnetic order, the pressure changes by +3.71 and −3.35 GPa, which is a bulk modulus of 177 GPa. Each 1% of volume changes a by 0.34% and c by 0.32%.", "The integral of the spin density's size, which is 1.81 μB per atom, changes by −0.75% when squeezed and by +0.75% when stretched, so d ln m/d ln V is 0.37. The net moment changes by −0.094 and +0.096 μB per formula unit."]}, "run_times": {"this_property": ["r²SCAN relaxation in a fixed cell, 5 runs (8 atoms, 800 k-points, spin-polarised): from 11 s (2 steps) to 21 s (3 steps) on 16 vCPUs (AMD EPYC), summing to 78 s."]}}